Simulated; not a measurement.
{"series": "Ions by the loss of I from MF2I, in the gas", "what_changes": "the central atom, M", "about": "These values are gathered from the members' own records, and the series may have further members that aren't given here. A pair of members is compared in the methods that have both. The methods disagree on it if two put it in opposite orders, each by more than any stated margin, and it's otherwise too close to tell if one is within that margin. Signs are counted likewise. A percentage is null where the mean size is within the margin. Agreement between methods doesn't show that they're right.", "quantities": [{"quantity": "the threshold at 0 K of dissociative attachment, with the electron on what is lost, in eV", "methods_and_checks": ["A threshold is the least energy that an electron has to bring for the parts at rest, with no barrier or resonance calculated, and a negative one means that the step gives out energy. Single points in PySCF, in a triple-zeta basis with diffuse functions (quadruple zeta for CCSD(T)), on ωB97X-D3(BJ) structures, with a shared spin–orbit shift and, unless the value is vertical, zero-point energy. A member may never have been made. Each ion has the lowest form that any start reached. Other isomers weren't searched for, and may lie lower. Thresholds of attachment aren't checked against measurements."], "members": [{"member": "e⁻ + BF2I → BF2 + I⁻", "ωB97M-V": 0.6, "PBE0-D3(BJ)": 0.54, "r²SCAN-D4": 0.43, "B2GP-PLYP-D3(BJ)": 0.54, "CCSD(T)": 0.54}, {"member": "e⁻ + AlF2I → AlF2 + I⁻", "ωB97M-V": 0.54, "PBE0-D3(BJ)": 0.44, "r²SCAN-D4": 0.4, "B2GP-PLYP-D3(BJ)": 0.54, "CCSD(T)": 0.51}, {"member": "e⁻ + GaF2I → GaF2 + I⁻", "ωB97M-V": -0.1, "PBE0-D3(BJ)": -0.05, "r²SCAN-D4": -0.1, "B2GP-PLYP-D3(BJ)": 0.05, "CCSD(T)": 0.01}, {"member": "e⁻ + InF2I → InF2 + I⁻", "ωB97M-V": -0.4, "PBE0-D3(BJ)": -0.4, "r²SCAN-D4": -0.47, "B2GP-PLYP-D3(BJ)": -0.29, "CCSD(T)": -0.35}, {"member": "e⁻ + CF2I → CF2 + I⁻", "ωB97M-V": -2.3, "PBE0-D3(BJ)": -1.87, "r²SCAN-D4": -1.83, "B2GP-PLYP-D3(BJ)": -2.09, "CCSD(T)": -2.27}, {"member": "e⁻ + SiF2I → SiF2 + I⁻", "ωB97M-V": -2.01, "PBE0-D3(BJ)": -1.58, "r²SCAN-D4": -1.48, "B2GP-PLYP-D3(BJ)": -1.72, "CCSD(T)": -1.88}, {"member": "e⁻ + SnF2I → SnF2 + I⁻", "ωB97M-V": -2.48, "PBE0-D3(BJ)": -2.3, "r²SCAN-D4": -2.26, "B2GP-PLYP-D3(BJ)": -2.39, "CCSD(T)": -2.5}], "agreement": {"margin": 0.05, "all methods": {"on_each_member's_sign": {"agree": 6, "disagree": 0, "too_close_to_tell": 1}, "on_each_pair's_order": {"agree": 20, "disagree": 0, "too_close_to_tell": 1}}, "PBE0-D3(BJ) against ωB97M-V": {"on_each_member's_sign": {"agree": 6, "disagree": 0, "too_close_to_tell": 1}, "on_each_pair's_order": {"agree": 21, "disagree": 0}, "mean_difference": 0.133, "mean_absolute_difference_as_percent_of_the_mean_size": 14.8, "mean_absolute_difference_in_changes_between_members_as_percent_of_their_mean_size": 16.3}, "r²SCAN-D4 against ωB97M-V": {"on_each_member's_sign": {"agree": 7, "disagree": 0}, "on_each_pair's_order": {"agree": 20, "disagree": 0, "too_close_to_tell": 1}, "mean_difference": 0.12, "mean_absolute_difference_as_percent_of_the_mean_size": 19.0, "mean_absolute_difference_in_changes_between_members_as_percent_of_their_mean_size": 21.4}, "B2GP-PLYP-D3(BJ) against ωB97M-V": {"on_each_member's_sign": {"agree": 6, "disagree": 0, "too_close_to_tell": 1}, "on_each_pair's_order": {"agree": 20, "disagree": 0, "too_close_to_tell": 1}, "mean_difference": 0.113, "mean_absolute_difference_as_percent_of_the_mean_size": 10.8, "mean_absolute_difference_in_changes_between_members_as_percent_of_their_mean_size": 9.1}, "CCSD(T) against ωB97M-V": {"on_each_member's_sign": {"agree": 6, "disagree": 0, "too_close_to_tell": 1}, "on_each_pair's_order": {"agree": 20, "disagree": 0, "too_close_to_tell": 1}, "mean_difference": 0.03, "mean_absolute_difference_as_percent_of_the_mean_size": 5.1, "mean_absolute_difference_in_changes_between_members_as_percent_of_their_mean_size": 5.5}}}, {"quantity": "the threshold at 0 K of dissociative ionisation, in eV", "methods_and_checks": ["A threshold is the least energy that an electron has to bring for the parts at rest, with no barrier or resonance calculated, and a negative one means that the step gives out energy. Single points in PySCF, in a triple-zeta basis with diffuse functions (quadruple zeta for CCSD(T)), on ωB97X-D3(BJ) structures, with a shared spin–orbit shift and, unless the value is vertical, zero-point energy. A member may never have been made. Each ion has the lowest form that any start reached. Other isomers weren't searched for, and may lie lower. The check that follows covers only the members that are marked as within it. On 16 measured thresholds of dissociative ionisation (of halomethanes, three hydrides and three carbonyls), ωB97M-V is off by a mean of 0.25 eV (2.1%), which passes the limit of 3% that was set beforehand, as do its trends."], "members": [{"member": "e⁻ + AlF2I → AlF2⁺ + I + 2 e⁻", "ωB97M-V": 12.03, "PBE0-D3(BJ)": 12.2, "r²SCAN-D4": 12.21, "B2GP-PLYP-D3(BJ)": 12.12, "CCSD(T)": 12.08}, {"member": "e⁻ + GaF2I → GaF2⁺ + I + 2 e⁻", "ωB97M-V": 12.09, "PBE0-D3(BJ)": 12.22, "r²SCAN-D4": 12.29, "B2GP-PLYP-D3(BJ)": 12.2, "CCSD(T)": 12.18}, {"member": "e⁻ + InF2I → InF2⁺ + I + 2 e⁻", "ωB97M-V": 11.52, "PBE0-D3(BJ)": 11.61, "r²SCAN-D4": 11.63, "B2GP-PLYP-D3(BJ)": 11.67, "CCSD(T)": 11.6}, {"member": "e⁻ + CF2I → CF2⁺ + I + 2 e⁻", "ωB97M-V": 12.02, "PBE0-D3(BJ)": 12.23, "r²SCAN-D4": 12.2, "B2GP-PLYP-D3(BJ)": 12.07, "CCSD(T)": 12.08}, {"member": "e⁻ + SiF2I → SiF2⁺ + I + 2 e⁻", "ωB97M-V": 11.71, "PBE0-D3(BJ)": 12.0, "r²SCAN-D4": 11.97, "B2GP-PLYP-D3(BJ)": 11.83, "CCSD(T)": 11.83}, {"member": "e⁻ + SnF2I → SnF2⁺ + I + 2 e⁻", "ωB97M-V": 11.5, "PBE0-D3(BJ)": 11.62, "r²SCAN-D4": 11.63, "B2GP-PLYP-D3(BJ)": 11.65, "CCSD(T)": 11.6}], "agreement": {"margin": 0.05, "all methods": {"on_each_member's_sign": {"agree": 6, "disagree": 0}, "on_each_pair's_order": {"agree": 11, "disagree": 0, "too_close_to_tell": 4}}, "PBE0-D3(BJ) against ωB97M-V": {"on_each_member's_sign": {"agree": 6, "disagree": 0}, "on_each_pair's_order": {"agree": 11, "disagree": 0, "too_close_to_tell": 4}, "mean_difference": 0.168, "mean_absolute_difference_as_percent_of_the_mean_size": 1.4, "mean_absolute_difference_in_changes_between_members_as_percent_of_their_mean_size": 27.3}, "r²SCAN-D4 against ωB97M-V": {"on_each_member's_sign": {"agree": 6, "disagree": 0}, "on_each_pair's_order": {"agree": 13, "disagree": 0, "too_close_to_tell": 2}, "mean_difference": 0.177, "mean_absolute_difference_as_percent_of_the_mean_size": 1.5, "mean_absolute_difference_in_changes_between_members_as_percent_of_their_mean_size": 20.0}, "B2GP-PLYP-D3(BJ) against ωB97M-V": {"on_each_member's_sign": {"agree": 6, "disagree": 0}, "on_each_pair's_order": {"agree": 13, "disagree": 0, "too_close_to_tell": 2}, "mean_difference": 0.112, "mean_absolute_difference_as_percent_of_the_mean_size": 0.9, "mean_absolute_difference_in_changes_between_members_as_percent_of_their_mean_size": 14.4}, "CCSD(T) against ωB97M-V": {"on_each_member's_sign": {"agree": 6, "disagree": 0}, "on_each_pair's_order": {"agree": 13, "disagree": 0, "too_close_to_tell": 2}, "mean_difference": 0.0833, "mean_absolute_difference_as_percent_of_the_mean_size": 0.7, "mean_absolute_difference_in_changes_between_members_as_percent_of_their_mean_size": 10.0}}}, {"quantity": "the threshold at 0 K of dissociative attachment, with the electron on what remains, in eV", "methods_and_checks": ["A threshold is the least energy that an electron has to bring for the parts at rest, with no barrier or resonance calculated, and a negative one means that the step gives out energy. Single points in PySCF, in a triple-zeta basis with diffuse functions (quadruple zeta for CCSD(T)), on ωB97X-D3(BJ) structures, with a shared spin–orbit shift and, unless the value is vertical, zero-point energy. A member may never have been made. Each ion has the lowest form that any start reached. Other isomers weren't searched for, and may lie lower. Thresholds of attachment aren't checked against measurements."], "members": [{"member": "e⁻ + AlF2I → AlF2⁻ + I", "ωB97M-V": 1.38, "PBE0-D3(BJ)": 1.51, "r²SCAN-D4": 1.63, "B2GP-PLYP-D3(BJ)": 1.57, "CCSD(T)": 1.45}, {"member": "e⁻ + GaF2I → GaF2⁻ + I", "ωB97M-V": -0.1, "PBE0-D3(BJ)": 0.13, "r²SCAN-D4": 0.14, "B2GP-PLYP-D3(BJ)": 0.13, "CCSD(T)": 0.05}, {"member": "e⁻ + InF2I → InF2⁻ + I", "ωB97M-V": -0.64, "PBE0-D3(BJ)": -0.5, "r²SCAN-D4": -0.5, "B2GP-PLYP-D3(BJ)": -0.59, "CCSD(T)": -0.63}, {"member": "e⁻ + CF2I → CF2⁻ + I", "ωB97M-V": 0.48, "PBE0-D3(BJ)": 0.78, "r²SCAN-D4": 0.75, "B2GP-PLYP-D3(BJ)": 0.58, "CCSD(T)": 0.53}, {"member": "e⁻ + SiF2I → SiF2⁻ + I", "ωB97M-V": 0.72, "PBE0-D3(BJ)": 0.94, "r²SCAN-D4": 1.02, "B2GP-PLYP-D3(BJ)": 0.93, "CCSD(T)": 0.81}, {"member": "e⁻ + SnF2I → SnF2⁻ + I", "ωB97M-V": -0.62, "PBE0-D3(BJ)": -0.45, "r²SCAN-D4": -0.41, "B2GP-PLYP-D3(BJ)": -0.52, "CCSD(T)": -0.61}], "agreement": {"margin": 0.05, "all methods": {"on_each_member's_sign": {"agree": 5, "disagree": 1}, "on_each_pair's_order": {"agree": 14, "disagree": 0, "too_close_to_tell": 1}}, "PBE0-D3(BJ) against ωB97M-V": {"on_each_member's_sign": {"agree": 5, "disagree": 1}, "on_each_pair's_order": {"agree": 14, "disagree": 0, "too_close_to_tell": 1}, "mean_difference": 0.198, "mean_absolute_difference_as_percent_of_the_mean_size": 30.2, "mean_absolute_difference_in_changes_between_members_as_percent_of_their_mean_size": 8.0}, "r²SCAN-D4 against ωB97M-V": {"on_each_member's_sign": {"agree": 5, "disagree": 1}, "on_each_pair's_order": {"agree": 14, "disagree": 0, "too_close_to_tell": 1}, "mean_difference": 0.235, "mean_absolute_difference_as_percent_of_the_mean_size": 35.8, "mean_absolute_difference_in_changes_between_members_as_percent_of_their_mean_size": 6.7}, "B2GP-PLYP-D3(BJ) against ωB97M-V": {"on_each_member's_sign": {"agree": 5, "disagree": 1}, "on_each_pair's_order": {"agree": 14, "disagree": 0, "too_close_to_tell": 1}, "mean_difference": 0.147, "mean_absolute_difference_as_percent_of_the_mean_size": 22.3, "mean_absolute_difference_in_changes_between_members_as_percent_of_their_mean_size": 9.0}, "CCSD(T) against ωB97M-V": {"on_each_member's_sign": {"agree": 5, "disagree": 0, "too_close_to_tell": 1}, "on_each_pair's_order": {"agree": 14, "disagree": 0, "too_close_to_tell": 1}, "mean_difference": 0.0633, "mean_absolute_difference_as_percent_of_the_mean_size": 9.6, "mean_absolute_difference_in_changes_between_members_as_percent_of_their_mean_size": 6.5}}}]}